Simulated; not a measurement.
{"formula": "InRh4S8", "space_group": "F-43m", "property": "electric field gradients and quadrupole couplings", "method": {"name": "r²SCAN", "program": "dft", "known_error": "In our tests on 74 crystals, 83 quadrupole couplings of various elements lay typically 10% from the measured ones, and within 25% four times in five, though small ones can be far off."}, "notes": ["The gradients are for atoms at rest. Vzz is the tensor's principal value of largest size. A coupling is the size of eQVzz/h, for the isotope's tabulated quadrupole moment Q (Stone, IAEA, INDC(NDS)-0833, 2021). A site's number counts its element's sites in the structure's order.", "Spin–orbit coupling is left out, which can move the gradients at and beside In. In our tests it moved some heavy elements' by next to nothing, and Bi's in Bi₂Se₃ by over half."], "caution": "Some of these results are doubtful; see the notes after them.", "structure": {"cell": {"a": 10.101}, "sites": [["In", "4a", 0, 0, 0], ["Rh", "16e", 0.3792, 0.3792, 0.3792], ["S", "16e", 0.1411, 0.1411, 0.1411], ["S", "16e", 0.6104, 0.6104, 0.6104]], "relaxed_in": "r²SCAN", "starting_structure": "a calculated one from the Alexandria database"}, "values": {"sites": {"In": {"Vzz_1e21_V_per_m2": 0.0}, "Rh": {"Vzz_1e21_V_per_m2": -3.61, "asymmetry": 0.0}, "S1": {"Vzz_1e21_V_per_m2": 4.32, "asymmetry": 0.0, "Vzz_axis": "along ⟨111⟩ (towards a neighbouring In)", "isotope": "33S", "quadrupole_coupling_size_MHz": 7.24, "highest_NQR_line_MHz": 3.62}, "S2": {"Vzz_1e21_V_per_m2": -4.93, "asymmetry": 0.0, "Vzz_axis": "along ⟨111⟩", "isotope": "33S", "quadrupole_coupling_size_MHz": 8.27, "highest_NQR_line_MHz": 4.14}}}, "ground_state": {"method": "r²SCAN", "program": "dft", "energy_above_hull_meV_per_atom": 46, "magnetic_order": "none"}, "notes_on_the_results": {"notes": ["By Löwdin's projections, S1's p orbital along the axis of Vzz holds 1.43 electrons, and the two across it 1.55 each on average; S2's p orbital along the axis of Vzz holds 1.54 electrons, and the two across it 1.41 each on average. These counts move charge from anions to cations, so they compare only between sites with like neighbours, and to about 0.03 electron. In our tests an imbalance of under 0.2 electron followed the gradient poorly.", "At Rh, a coarser mesh of k-points may change the gradient by up to a quarter, or by 0.04 × 10²¹ V/m² where it is small.", "The remaining notes are on the crystal's structure and ground state.", "The ground state's Fermi level lies less than 0.1 eV below a gap of about 0.9 eV, with 1 hole between them for every 13 atoms."]}, "run_times": {"this_property": ["r²SCAN single point with electric field gradients, 2 runs (13 atoms): 15 s (7×7×7 k-mesh) and 20 s (9×9×9 k-mesh) on 4 vCPUs (AMD EPYC).", "r²SCAN single point (13 atoms, 7×7×7 k-mesh): 21 s on 4 vCPUs (AMD EPYC).", "Together these used 3.7 vCPU-minutes."]}}